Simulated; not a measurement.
{"formula": "NaTmS2", "space_group": "R-3m", "property": "infrared spectrum", "method": {"name": "r²SCAN, from the harmonic vibrations at Γ and the Born charges", "program": "our DFT code", "known_error": "In our tests of r²SCAN on 200 measured infrared and Raman lines of 41 crystals, half of the frequencies were within 1.6% and nine in ten within 7%, soft ones worst, but no intensity was compared with a measurement; none of those tests used our PAW files with 4f in the core."}, "notes": ["By symmetry, the optical modes are A1g + Eg, seen in Raman spectra alone; and 2A2u + 2Eu, seen in infrared spectra alone.", "Only a few kinds of bond are examined in naming a mode's motion, so it may also stretch others.", "The lines are at their harmonic, transverse frequencies. Stability away from Γ wasn't calculated. Intensities are areas, averaged over directions and for a mole of the formula as it's written. A relative one has the largest as 100, and is null where symmetry forbids the line. Brackets give the direction of the field that is absorbed. Only the main shares of the kinetic energy are given.", "The remaining notes are on the crystal's structure and ground state.", "Tm is calculated as trivalent, with its 4f electrons held in the core, so their moment and levels are left out. Its PAW file is pslibrary's, regenerated with an added f projector that was set by agreement with VASP.", "Tm's empty 4f level may really lie below the conduction band, and narrow the gap.", "The gap in r²SCAN is usually too narrow, unless a real 4f level lies inside it."], "caution": "The crystal's structure or ground state is in some doubt; see the notes after the results.", "structure": {"cell": {"a": 3.912, "c": 19.817}, "sites": [["Na", "3a", 0, 0, 0], ["Tm", "3b", 0, 0, 0.5], ["S", "6c", 0, 0, 0.2418]], "relaxed_in": "r²SCAN", "starting_structure": "a measured one from the Crystallography Open Database"}, "values": {"infrared_active_lines": 4, "strongest_line_cm-1": 191, "its_intensity_km_per_mol": 1095, "total_intensity_km_per_mol": 1436, "highest_polar_longitudinal_frequency_cm-1": 314, "lines": [{"frequency_cm-1": 122, "symmetry": "Eu (⊥ c)", "relative_intensity": 1, "raman_active": false, "kinetic_energy": "Na 75%, Tm 20%"}, {"frequency_cm-1": 188, "symmetry": "A2u (∥ c)", "relative_intensity": 16, "raman_active": false, "kinetic_energy": "Na 88%"}, {"frequency_cm-1": 191, "symmetry": "Eu (⊥ c)", "relative_intensity": 100, "raman_active": false, "kinetic_energy": "S 71%, Na 16%", "motion": "stretches Tm–S"}, {"frequency_cm-1": 223, "symmetry": "Eg", "relative_intensity": null, "raman_active": true, "kinetic_energy": "S 100%", "motion": "stretches Tm–S"}, {"frequency_cm-1": 248, "symmetry": "A2u (∥ c)", "relative_intensity": 13, "raman_active": false, "kinetic_energy": "S 65%, Tm 32%", "motion": "stretches Tm–S"}, {"frequency_cm-1": 288, "symmetry": "A1g", "relative_intensity": null, "raman_active": true, "kinetic_energy": "S 100%"}]}, "ground_state": {"method": "r²SCAN", "program": "our DFT code", "energy_above_hull_meV_per_atom": 0, "magnetic_order_without_4f_moments": "none"}, "notes_on_the_results": {"notes": ["The Born charges, as means over directions and each element's atoms, are 1.23 for Na, 3.42 for Tm and −2.33 for S. A line's dipole needn't follow from the mean Born charges, since their principal values run from 1.05 to 1.59 for Na, from 1.98 to 4.14 for Tm and from −2.60 to −1.79 for S.", "The remaining notes are on the crystal's structure and ground state.", "Learned potentials relaxed some other structures of this formula and put them higher, and DFT didn't calculate them, so one may still be lower."]}, "run_times": {"this_property": ["Our DFT code, r²SCAN DFPT Γ-point phonons, permittivity and Born charges with their ground state (4 atoms, 108 k-points, 256-point k-mesh for the field's response in a reduced basis, 400-point k-mesh for the sum of the electric susceptibility): 1.9 min on 4 vCPUs (Intel Xeon)."]}}